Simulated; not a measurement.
{"formula": "CaLa2Y6", "space_group": "P-1", "property": "plasma frequency and Fermi velocity", "method": {"name": "r²SCAN", "program": "The DFT code and BoltzTraP2 26.3.1", "known_error": "In our tests on 28 metals, its plasma frequencies missed the measured ones by 13% in the median and were mostly too high, most of all in the magnets Fe and FeSn, at 1.7 and 2.6 times the measured."}, "notes": ["BoltzTraP2 interpolated the bands from 3758 irreducible k-points. The sums over the Fermi surface are at 300 K, without spin–orbit coupling. The plasma frequency is Drude's, unscreened. All electrons are taken to have one mean free path λ, which isn't calculated. Correlations that make electrons heavier are left out.", "These are the figures of the magnetic order that is given, and can change much with that order.", "The remaining notes are on the crystal's structure and ground state.", "r²SCAN can give a metal moments that are too large, or that the real one lacks, and can choose the wrong order."], "structure": {"cell": {"a": 7.395, "b": 9.199, "c": 9.766, "alpha": 76.77, "beta": 78.87, "gamma": 89.68}, "sites": [["Ca", "2i", 0.2131, 0.3349, 0.1438], ["La", "2i", 0.3776, 0.337, 0.4818], ["La", "2i", 0.4184, 0.9887, 0.338], ["Y", "2i", 0.0439, 0.3276, 0.8146], ["Y", "2i", 0.0821, -0.0014, 0.6691], ["Y", "2i", 0.1177, 0.667, 0.5153], ["Y", "2i", 0.2484, 0.9989, 0.9979], ["Y", "2i", 0.2823, 0.6695, 0.8511], ["Y", "2i", 0.4491, 0.6706, 0.1823]], "relaxed_in": "r²SCAN", "starting_structure": "a calculated one from the Alexandria database"}, "values": {"plasma_frequency_eV": 1.08, "rms_fermi_velocity_1e5_m_per_s": 1.27, "resistivity_times_mean_free_path_1e-16_ohm_m2": 59.2, "lowest_plasma_frequency_eV": 0.96, "highest_plasma_frequency_eV": 1.2, "resistivity_times_mean_free_path_along_best_axis_1e-16_ohm_m2": 48.4, "resistivity_times_mean_free_path_along_worst_axis_1e-16_ohm_m2": 71.7}, "ground_state": {"method": "r²SCAN", "program": "dft", "energy_above_hull_meV_per_atom": 44, "magnetic_order": "antiferromagnetic"}, "notes_on_the_results": {"notes": ["The plasma frequency is 1.20 eV at 19° from [011], 1.06 at 15° from the normal to the bc plane and 0.96 at 23° from the normal to the ac plane, with a root mean square of 1.08. On their own k-mesh, these sums have 0.98 states per eV and atom at the Fermi level.", "The resistivity times λ is 48.4 × 10⁻¹⁶ Ω m² at 16° from [111], 62.1 at 16° from the normal to the bc plane and 71.7 at 23° from [01−1], with a harmonic mean of 59.2."]}, "run_times": {"this_property": ["r²SCAN single point with band energies, 17 runs (18 atoms, 160 k-points, spin-polarised): from 3.8 min (bands at 62 k-points) to 11 min (bands at 537 k-points) on 16 vCPUs (AMD EPYC), summing to 2.3 h.", "BoltzTraP2, band interpolation and Boltzmann transport, 4 runs (18 atoms): from 4 s (26 bands, 62 irreducible k-points) to 11 s (28 bands, 1,298 irreducible k-points) on 4 vCPUs (AMD EPYC), summing to 26 s.", "BoltzTraP2, band interpolation and Boltzmann transport (18 atoms, 28 bands, 3,758 irreducible k-points): 38 s on 32 vCPUs (AMD EPYC).", "Together these used 37 vCPU-hours."]}}